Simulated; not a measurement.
{"formula": "In16Sn12Bi", "space_group": "Cm", "property": "Bader charges", "method": {"name": "r²SCAN, with Bader's analysis of the density", "program": "our DFT code", "known_error": "In our tests on over 100 crystals, our DFT code's and VASP's mean charges of an element differed by 0.01 e in the median, and by about 0.3 e at most, in perchlorates, where our DFT code's match a calculation with all the electrons."}, "notes": ["Sites are numbered by element in the order of the structure's list, and are given only where an element's atoms differ by 0.05 e or more.", "A Bader charge is not an oxidation state: in a salt it's usually smaller, and in an alloy it also counts how the atoms share the space.", "Our own script averages the atoms' charges, and gives any maximum of the density on a bond between two like atoms of a non-metal or metalloid to those atoms.", "Electrons between the atoms, as in an electride, count as an atom's unless the density has a maximum there.", "The values leave out spin–orbit coupling.", "The remaining notes are on the crystal's structure and ground state.", "r²SCAN puts grey tin, the reference for Sn, about 0.1 eV per atom too far below white tin, the metal (against the real difference in Mehl et al., arXiv:2010.07168). So a metal's formation energy can be about 0.1 eV too high for each Sn atom, as our fit to measured intermetallics also finds, with a wide scatter. That changes its energy above the hull only where elemental Sn is a competing phase."], "caution": "The crystal's structure or ground state is in some doubt; see the notes after the results.", "structure": {"cell": {"a": 12.912, "b": 14.823, "c": 9.213, "beta": 109.11}, "sites": [["In", "2a", 0, 0, 0], ["In", "2a", -0.0201, 0, 0.3258], ["In", "2a", 0.3074, 0, 0.5531], ["In", "2a", 0.5412, 0, 0.479], ["In", "4b", 0.032, 0.3022, 0.1972], ["In", "4b", 0.1275, 0.2167, -0.0564], ["In", "4b", 0.2524, 0.3701, 0.176], ["In", "4b", 0.2276, 0.3382, 0.6372], ["In", "4b", 0.2998, 0.1258, 0.8194], ["In", "4b", 0.3919, 0.2417, 0.4191], ["Sn", "2a", 0.5953, 0, -0.047], ["Sn", "2a", 0.7717, 0, 0.4507], ["Sn", "4b", -0.0171, 0.1043, 0.6718], ["Sn", "4b", 0.1275, 0.1677, 0.4715], ["Sn", "4b", 0.0102, 0.3587, 0.7132], ["Sn", "4b", 0.2231, 0.1036, 0.2296], ["Sn", "4b", 0.3752, 0.3202, -0.0385], ["Bi", "2a", 0.4239, 0, 0.1163]], "relaxed_in": "r²SCAN", "starting_structure": "a calculated one from the Alexandria database"}, "values": {"mean_charges_e": {"In": 0.13, "Sn": -0.15, "Bi": -0.31}, "charges_of_unlike_sites_e": {"In1": 0.13, "In2": 0.18, "In3": 0.13, "In4": 0.17, "In5": 0.14, "In6": 0.1, "In7": 0.06, "In8": 0.15, "In9": 0.15, "In10": 0.13, "Sn1": -0.03, "Sn2": -0.17, "Sn3": -0.04, "Sn4": -0.25, "Sn5": -0.2, "Sn6": -0.06, "Sn7": -0.22}, "mean_basin_volumes_Å3": {"In": 27.3, "Sn": 30.1, "Bi": 34.5}}, "ground_state": {"method": "r²SCAN", "program": "our DFT code", "energy_above_hull_meV_per_atom": 99, "magnetic_order": "none"}, "notes_on_the_results": {"notes": ["The remaining notes are on the crystal's structure and ground state.", "The crystal's relaxation moved far from the starting structure."]}, "run_times": {"this_property": ["Our DFT code, r²SCAN single point with Bader charges (29 atoms, 120 k-points): 1.8 min on 16 vCPUs (Intel Xeon)."]}}